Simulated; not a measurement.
{"formula": "BiOCl", "space_group": "P4/nmm", "property": "lattice thermal conductivity", "of": {"temperature_K": 600}, "method": {"name": "the phonons' Boltzmann equation with three-phonon, four-phonon and isotope scattering, and wave-like tunnelling between branches, on forces from r²SCAN+rVV10", "program": "The DFT code, phono3py 4.13 and FourPhonon 1.3, with our own scripts for the force constants", "known_error": "In our test of r²SCAN+rVV10 near 300 K on 14 crystals of layers or chains, and none of molecules, it was typically a factor of 1.4 from the measured value, and mostly too high."}, "notes": ["The conductivity is a mean over directions, for the perfect lattice as it is at 0 K, whether or not that survives to this temperature.", "The force constants were fitted to the forces in 108 randomly displaced supercells, with Born charges found by perturbation theory with r²SCAN.", "Across weak bonds the value is the least sure: in three layered crystals, other random supercells moved it by 11 to 24%, and the ratio of the best direction to the worst by up to 37%.", "The strongest bonds set the cubic forces' share, which says little of a loosely held atom.", "The carriers' medians are weighted by the heat that each mode carries, and that of the free path needn't be the product of the other two. These medians follow whichever modes still carry the heat, so more scattering can raise them.", "The carriers' speed along a direction is only its part that way, and the figures that name no direction are of the mean.", "Branches are counted from the lowest at each wavevector.", "The phonons' mesh has 2,025 wavevectors, and a listed mode's share of the heat is that of all its equivalent wavevectors together. The modes nearest Γ also stand for the longer waves that the mesh misses, so their shares, and those of the lowest frequencies, depend on the mesh. The four-phonon rates are sampled at random, so the lifetime and share of a mode that is scattered mostly that way can be far off.", "Tunnelling between branches is in the conductivity, and is left out of the shares of the heat and of the medians.", "Wavevectors q are in the reciprocal axes of the conventional cell.", "The vibrations are calculated without spin–orbit coupling, which can shift them with such heavy atoms.", "The remaining notes are on the crystal's structure and ground state.", "Without spin–orbit coupling, a wide gap in r²SCAN+rVV10 of an oxide of Bi is typically within about 10% of the measured edge of absorption.", "With spin–orbit coupling a gap in r²SCAN+rVV10 is usually too narrow, so it needn't be nearer the real one than the gap without."], "caution": "Some of these results are doubtful; see the notes after them.", "structure": {"origin_choice": 2, "cell": {"a": 3.887, "c": 7.377}, "sites": [["Bi", "2c", 0.25, 0.25, 0.17], ["O", "2a", 0.75, 0.25, 0], ["Cl", "2c", 0.25, 0.25, 0.6492]], "relaxed_in": "r²SCAN+rVV10", "starting_structure": "a measured one from the Crystallography Open Database"}, "values": {"conductivity_W_per_m_K": 2.0, "conductivity_by_axis_W_per_m_K": {"a": 2.6, "b": 2.6, "c": 0.73}, "isotopically_pure_conductivity_W_per_m_K": 2.0, "conductivity_in_100_nm_grains_W_per_m_K": 1.7, "conductivity_by_axis_within_one_100_nm_grain_W_per_m_K": {"a": 2.3, "b": 2.3, "c": 0.56}, "frequency_below_which_heat_is_carried_in_100_nm_grains_cm-1": {"50%": 68, "90%": 366}, "percent_of_heat_by_the_lowest_three_branches_in_100_nm_grains": 57, "lattice_thermal_diffusivity_mm2_per_s": 0.91, "isochoric_heat_capacity_MJ_per_m3_K": 2.16, "heat_carriers": {"median_free_path_nm": 5.8, "median_speed_km_per_s": 1.9, "median_lifetime_ps": 3.1, "percent_of_heat_capacity_that_carries_half_the_heat": 3.9}, "heat_carriers_along_the_best_direction": {"median_speed_km_per_s": 1.8, "median_lifetime_ps": 3.0, "percent_of_heat_capacity_that_carries_half_the_heat": 2.6}, "heat_carriers_along_the_worst_direction": {"median_speed_km_per_s": 1.4, "median_lifetime_ps": 12, "percent_of_heat_capacity_that_carries_half_the_heat": 0.17}, "frequency_below_which_heat_is_carried_cm-1": {"50%": 57, "90%": 359}, "percent_of_heat_by_frequency_cm-1": {"0 to 50": 42, "50 to 100": 27, "100 to 150": 11, "150 to 200": 4, "200 to 250": 0, "250 to 300": 2, "300 to 350": 4, "350 to 400": 6, "over 400": 5}, "percent_of_heat_by_branch": {"1": 19, "2": 17, "3": 26, "4": 5, "5": 4, "6": 4, "7 to 18": 24}, "modes_that_carry_the_most_heat": [{"branch": 3, "at": "q = (1/15, 0, 0)", "equivalent_wavevectors": 4, "frequency_cm-1": 24, "speed_km_per_s": 4.2, "lifetime_ps": 23, "percent_of_heat": 3.2}, {"branch": 3, "at": "q = (1/15, 0, 1/9)", "equivalent_wavevectors": 8, "frequency_cm-1": 27, "speed_km_per_s": 3.7, "lifetime_ps": 14, "percent_of_heat": 2.5}, {"branch": 3, "at": "q = (0, 0, 1/9)", "equivalent_wavevectors": 2, "frequency_cm-1": 13, "speed_km_per_s": 2.6, "lifetime_ps": 87, "percent_of_heat": 1.9}, {"branch": 3, "at": "q = (1/15, 1/15, 1/9)", "equivalent_wavevectors": 8, "frequency_cm-1": 39, "speed_km_per_s": 4.1, "lifetime_ps": 7.6, "percent_of_heat": 1.5}, {"branch": 1, "at": "q = (1/15, 0, 1/9)", "equivalent_wavevectors": 8, "frequency_cm-1": 14, "speed_km_per_s": 1.7, "lifetime_ps": 37, "percent_of_heat": 1.4}, {"branch": 3, "at": "q = (1/15, 1/15, 0)", "equivalent_wavevectors": 4, "frequency_cm-1": 37, "speed_km_per_s": 4.3, "lifetime_ps": 9.7, "percent_of_heat": 1.2}, {"branch": 2, "at": "q = (1/15, 0, 0)", "equivalent_wavevectors": 4, "frequency_cm-1": 16, "speed_km_per_s": 2.7, "lifetime_ps": 20, "percent_of_heat": 1.2}, {"branch": 3, "at": "q = (2/15, 1/15, 1/9)", "equivalent_wavevectors": 16, "frequency_cm-1": 55, "speed_km_per_s": 3.6, "lifetime_ps": 4.1, "percent_of_heat": 1.1}], "heat_capacity_weighted_anharmonic_linewidth_percent_of_frequency": 7.0, "cubic_forces_at_classical_thermal_displacements_percent_of_harmonic": 20, "four_phonon_percent_of_heat_carrying_phonons_scattering": 16, "tunnelling_percent_of_conductivity": 10}, "ground_state": {"method": "r²SCAN+rVV10", "program": "dft", "energy_above_hull_meV_per_atom": 0, "magnetic_order": "none"}, "notes_on_the_results": {"notes": ["The conductivity would be 20% higher without four-phonon scattering, and 2% lower in the relaxation-time approximation.", "Our own correction for the longest sound waves, which phono3py's mesh samples poorly, gives 6% of the conductivity.", "The grains' walls are taken to scatter every phonon. The conductivity in grains includes 0.21 W/(m K) of tunnelling, which was calculated again with the walls' scattering added to the modes' widths. The values by axis within one grain include tunnelling.", "Tunnelling isn't calculated again for the mean values without four-phonon scattering and with one isotope of each element, but is held at 0.20 W/(m K).", "By the fitted force constants, the lowest optical mode at Γ is 71 cm⁻¹, moving the atoms mostly perpendicular to c, with 100% of its kinetic energy on Bi; and the lowest mode of the waves that double the cell, at Z, is 27 cm⁻¹, moving the atoms mostly perpendicular to c, with 91% of its kinetic energy on Bi. Under 40 cm⁻¹ the fit can be off by tens of cm⁻¹, and can hide a weak instability. A mode can be low because its atoms are heavy, so these shares needn't show which atom is held most loosely.", "At 600 K its phonons are strongly damped. Heat then also shifts their frequencies, which is left out, and can change the value by a third or more.", "A separate calculation of its harmonic spectrum, by frozen waves, found no imaginary mode at its own wavevectors."]}, "run_times": {"this_property": ["Drawing of randomly displaced supercells: 1 s on 4 vCPUs (AMD EPYC).", "r²SCAN+rVV10 single point, 110 runs: from 6 s (18 atoms, 8 k-points) to 19 s (30 atoms, 2×2×2 k-mesh) on 4 vCPUs (AMD EPYC), summing to 24 min.", "r²SCAN+rVV10 single point, 2 runs (30 atoms, 12 k-points): 8 s each on 16 vCPUs (AMD EPYC).", "r²SCAN DFPT permittivity and Born charges with their ground state (6 atoms, 72 k-points, further k-points of its own for the field's response): 16 s on 4 vCPUs (AMD EPYC).", "phono3py and FourPhonon, phonon Boltzmann transport with three-phonon scattering and randomly sampled four-phonon processes, after a fit of force constants to given forces (6 atoms, 2,025 three-phonon q-points): 4.3 min on 16 vCPUs (AMD EPYC).", "Together these used 2.9 vCPU-hours."]}}